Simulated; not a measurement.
{"formula": "Ca2MgSnN", "space_group": "P4/mmm", "property": "electric field gradients and quadrupole couplings", "method": {"name": "r²SCAN", "program": "dft", "known_error": "In our tests on 74 crystals, 83 quadrupole couplings of various elements lay typically 10% from the measured ones, and within 25% four times in five, though small ones can be far off."}, "notes": ["The gradients are for atoms at rest. Vzz is the tensor's principal value of largest size. A coupling is the size of eQVzz/h, for the isotope's tabulated quadrupole moment Q (Stone, IAEA, INDC(NDS)-0833, 2021).", "Spin–orbit coupling is left out, which can move the gradients at and beside Sn. In our tests it moved some heavy elements' by next to nothing, and Bi's in Bi₂Se₃ by over half."], "caution": "Some of these results are doubtful; see the notes after them.", "structure": {"cell": {"a": 5.035, "c": 4.16}, "sites": [["Ca", "2e", 0, 0.5, 0.5], ["Mg", "1a", 0, 0, 0], ["Sn", "1c", 0.5, 0.5, 0], ["N", "1b", 0, 0, 0.5]], "relaxed_in": "r²SCAN", "starting_structure": "a calculated one from the Alexandria database"}, "values": {"sites": {"Ca": {"Vzz_1e21_V_per_m2": -5.46, "asymmetry": 0.07, "isotope": "43Ca", "quadrupole_coupling_size_MHz": 5.39, "highest_NQR_line_MHz": 1.15}, "Mg": {"Vzz_1e21_V_per_m2": -5.63, "asymmetry": 0.0, "isotope": "25Mg", "quadrupole_coupling_size_MHz": 27.1, "highest_NQR_line_MHz": 8.13}, "Sn": {"Vzz_1e21_V_per_m2": 18.7, "asymmetry": 0.0}, "N": {"Vzz_1e21_V_per_m2": 1.34, "asymmetry": 0.0, "Vzz_axis": "along c (towards a neighbouring Mg)", "isotope": "14N", "quadrupole_coupling_size_MHz": 0.664, "highest_NQR_line_MHz": 0.498}}}, "ground_state": {"method": "r²SCAN", "program": "dft", "energy_above_hull_meV_per_atom": 81, "magnetic_order": "none"}, "notes_on_the_results": {"notes": ["By Löwdin's projections, N's p orbital along the axis of Vzz holds 1.52 electrons, and the two across it 1.54 each on average. These counts move charge from anions to cations, so they compare only between sites with like neighbours, and to about 0.03 electron. In our tests an imbalance of under 0.2 electron followed the gradient poorly.", "At Ca, Mg and Sn, a coarser mesh of k-points may change the gradient by up to a quarter, or by 0.04 × 10²¹ V/m² where it is small."]}, "run_times": {"this_property": ["r²SCAN single point with electric field gradients, 2 runs (5 atoms): 11 s (1,764 k-points) and 23 s (3,584 k-points) on 4 vCPUs (AMD EPYC).", "r²SCAN single point (5 atoms, 784 k-points): 13 s on 4 vCPUs (AMD EPYC).", "Together these used 3.1 vCPU-minutes."]}}